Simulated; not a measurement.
{"formula": "Sr2ZnBiP", "space_group": "P2_1/m", "property": "point defect", "of": {"defect": "Li on Zn's site"}, "method": {"name": "r²SCAN+rVV10 supercell at one k-point, searched from several starting structures in PBEsol, corrected for its size, and set against HSE06's band edges", "program": "VASP 6.6.1, with our DFT code for the band edges and the permittivity, and pydefect 0.10.1 for the correction", "known_error": "Twenty-four acceptors' levels were 0.26 eV from measured ones on average, and mostly too deep; formation energies were 0.5 eV off for Schottky and Frenkel pairs, nearly all in halides, and a like calculation of neutral oxygen vacancies was 0.8 eV off."}, "notes": ["Charges from +1 to −1 were calculated, in a supercell of 50 atoms whose images lie 11.2 Å apart. There, at one mean-value k-point, away from Γ, VASP relaxed ten defect structures with PBEsol, and then, with r²SCAN+rVV10, the best at each charge that the defect held. A relaxation stops, often at its first step in the second functional, once it is predicted to gain under 4 meV more in the first or 8 meV in the second, and that gain is counted. One that runs out of steps may have up to 50 meV left. The size correction (after Kumagai and Oba) uses a static permittivity of 13 to 20 by axis.", "Only the nearest neighbours are listed, so longer bonds may be left out.", "The remaining notes are on the crystal's structure and ground state.", "Without spin–orbit coupling, the gap in r²SCAN+rVV10 of a compound of Pb, Bi or Po can be far wider than the real one, as it is in PbTe and Bi₂Te₃.", "With spin–orbit coupling a gap in r²SCAN+rVV10 is usually too narrow, so it needn't be nearer the real one than the gap without."], "caution": "Some of these results are doubtful; see the notes after them.", "values": {"host_band_gap_eV": 0.84, "stable_charges": [0, -1], "transition_levels": [{"charges": "0/-1", "above_valence_band_eV": 0.01, "below_conduction_band_eV": 0.83, "kind": "shallow acceptor"}], "formation_energy_with_fermi_level_at_valence_band_top_eV": {"0": 0.86, "-1": 0.87}, "formation_energy_with_fermi_level_in_mid_gap_eV": 0.45, "growth_for_these_energies": {"favours_the_defect": "most", "chemical_potentials_from_elements_at_0_K_eV": {"Li": -0.93, "Zn": -0.12}, "in_equilibrium_with": ["solid Sr₄Bi₃ (structure by analogy)", "solid Sr₄Zn₅₁ from the Materials Project", "solid Sr₂ZnP₂ from Alexandria", "solid SrZn₂P₂ from the Materials Project", "solid LiSrBi from the Materials Project"]}}, "structure": {"cell": {"a": 7.585, "b": 4.484, "c": 9.378, "beta": 106.74}, "sites": [["Sr", "2e", 0.1946, 0.25, 0.3932], ["Sr", "2e", 0.2259, 0.25, 0.9733], ["Zn", "2e", 0.5191, 0.25, 0.74], ["Bi", "2e", 0.6938, 0.25, 0.3014], ["P", "2e", 0.8286, 0.25, 0.8235]], "relaxed_in": "r²SCAN+rVV10", "starting_structure": "a calculated one from the Alexandria database"}, "ground_state": {"method": "r²SCAN+rVV10", "program": "our DFT code", "energy_above_hull_meV_per_atom": 3, "magnetic_order": "none"}, "notes_on_the_results": {"notes": ["Aligned by the mean electrostatic potential, HSE06's valence-band top lies 0.18 eV below r²SCAN+rVV10's, and its conduction-band bottom 0.12 eV above r²SCAN+rVV10's, whose gap is 0.54 eV with the supercell's settings. These values leave out spin–orbit coupling, which narrows the ground state's gap by 0.14 eV. Unless it is said below, a deep level stays put while those edges move, so its depth changes by that edge's shift.", "The level (0/−1) is shallow: no deeper state of its hole was found by a search that began in PBEsol, and a hydrogen-like model with a calculated band mass of 0.16 free-electron masses binds it by under 0.01 eV.", "At a charge of −1, it has 1 P at 2.31 Å and 2 Bi at 2.76 Å, where Zn had 1 P at 2.25 Å and 2 Bi at 2.73 Å.", "These energies put the crystal 3 meV per atom above its competing phases of other formulas, which is within the functional's error, so it is taken as level with them, which narrows the chemical potentials' range or fixes them.", "With the Fermi level at the valence-band top, the formation energy is 2.65 eV at a charge of +1. By these runs that charge is never stable, and in a larger cell the defect may not keep it."]}, "run_times": {"this_property": ["Our DFT code, r²SCAN single point, 2 runs (10 atoms): 10 s (36 k-points) and 22 s (120 k-points) on 4 vCPUs (AMD EPYC).", "Our DFT code, r²SCAN single point with band energies (10 atoms, 72 k-points, bands at 134 k-points): 13 s on 16 vCPUs (AMD EPYC).", "Our DFT code, r²SCAN single point with band energies, 2 runs (10 atoms, 72 k-points): 16 s (bands at 16 k-points) and 16 s (bands at 15 k-points) on 4 vCPUs (AMD EPYC).", "Our DFT code, HSE06 single point with band energies (10 atoms, 50 k-points, bands at 1 k-point): 1.7 min on 16 vCPUs (AMD EPYC).", "Our DFT code, r²SCAN single point with band energies (10 atoms, 72 k-points, bands at 4 k-points): 19 s on 4 vCPUs (Intel Xeon).", "Our DFT code, r²SCAN DFPT Γ-point phonons, permittivity and Born charges with their ground state (10 atoms, 120 k-points, further k-points of its own for the field's response): 1.9 min on 16 vCPUs (AMD EPYC).", "pydefect, finite-size charge corrections, 9 runs: 2 s each on 4 vCPUs, summing to 18 s.", "Its runs, timed or not, include those on the perfect crystal, and any on an element, but not those behind its hull of competing phases."]}}